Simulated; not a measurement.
{"title": "On α-AlF₃(01-12) at its sixfold site, HCOOH hands one HCOO to one Al atom, and leaves with one of the surface's halogen atoms", "sort": "barrier of a ligand exchange", "process": "A model of a step in thermal atomic layer etching. Materials and reagents are varied systematically, so this pair needn't be a known or workable etch.", "equation": "F* + HCOOH → HCOO* + HF", "notation": "A star marks what is bound to the surface. Each gas is the one written molecule, though some would condense or form dimers, as those of Al and Ga do strongly.", "surface": "α-AlF₃(01-12) at its sixfold site. The reacting atom is one of the top Al atoms, chosen for its bonds to F. It starts with 6 F as neighbours, of which 1 F is terminal. Only paths that hand the ligand to that atom were searched.", "series": [{"series": "On fluorides and fluorinated surfaces, HCOOH hands one HCOO to a metal atom, and leaves with one of the surface's halogen atoms", "what_changes": "the surface", "here": "α-AlF₃(01-12) at its sixfold site"}, {"series": "On surfaces of AlF₃, HCOOH hands one HCOO to a metal atom, and leaves with one of the surface's halogen atoms", "what_changes": "the face or the site", "here": "α-AlF₃(01-12) at its sixfold site"}, {"series": "On α-AlF₃(01-12) at its sixfold site, HL hands one L to one Al atom, and leaves with one of the surface's halogen atoms", "what_changes": "the ligand L", "here": "HCOO"}], "method": {"slab": "The slab was cut from the crystal, at r²SCAN+rVV10's lattice, as a stoichiometric and nonpolar one whose ending the learned potential PET-MAD chose. Both its sides were relaxed in r²SCAN+rVV10 before its lowest atoms were held. For this record DFT relaxed all but the 56 held atoms of the slab's 192 (Al₄₈F₁₄₄), in a periodic cell of 13.87 by 13.87 Å at 88° (1.92 nm²) that is 25 Å high.", "dft": "Plane-wave PAW DFT in our DFT code, with a cutoff of 570 eV (around which the plane waves fade out), the Γ point alone, Gaussian smearing of 0.02 eV and a dipole correction. Each gas is one molecule in a box, at the same cutoff. Structures were converged on r²SCAN+rVV10's own forces, to 0.03 eV/Å unless a doubt says otherwise, by our optimiser, in which a learned potential only chooses the next point. Each energy is then a single point with a search for lower electronic states, magnetic ones included. The values in HSE06-D3(BJ), rev-vdW-DF2, RPBE and ωB97M-V are such single points on r²SCAN+rVV10's structures, and not those methods' own minima or saddles. RPBE has no dispersion term, so can put a state that dispersion binds, as it does a large adsorbed molecule, far too high. VASP 6.6.1 repeated r²SCAN+rVV10's single points, with its own PAW datasets and a cutoff of 600 eV.", "search": "Paths were searched with the potential PET-MAD (PET-MAD-S 1.6, learned from r²SCAN without spin), with D3(BJ) added. From 30 choices of reacting atoms it relaxed 240 poses with the bonds half made, tried to climb from 48 of them to saddles, and drove the bonds from 30 other starts, and found 12 paths, repeats included. The choices were of these sorts: H goes to a terminal F of the same Al atom; H goes to a bridging F of the same Al atom; H goes to a bridging F that isn't bonded to that Al atom; H goes to a terminal F that isn't bonded to that Al atom. 2 of the lowest paths were then tried in the DFT run that was kept. The record gives one that runs downhill from the gas if there is one, and otherwise the lowest, preferring those without side reactions. A lower path, or another reaction altogether, may exist. Any barrier between the gas and the path's start wasn't searched for in DFT. Where a path's products lie above its saddle, it was ranked mostly by their energy in the potential.", "zero_point_terms": "They are harmonic, from the vibrations of 12 atoms at and around the reacting bonds, with all the others held.", "warnings": "The optimiser's points go through the program's interface for dynamics, which can warn of a trajectory's energy whenever the search jumps to an unrelated structure. A real change of electronic state at a given structure shows against its single point, and is then listed as a doubt."}, "known_errors": ["This sort missed our check against the temperatures at which chlorosilanes begin to exchange Cl for F on fluoride powders, which tests only an order. Over 14 cases, the path's highest point over the free reagent in r²SCAN+rVV10 put 16 of 22 like pairs (73%) in the measured order, where the mark was 75% and chance gives 50%. No other reagent or sort of surface was tested. Si(CH₃)₄, which doesn't react, lay above SiCl₄ on 5 of the 5 fluorides that have both values, where the mark was 5 of 6. No single step's measured barrier was found.", "A search with twice the effort and another seed led DFT to a highest saddle or a product over 0.1 eV lower in 8 of 28 repeated cases (by up to 1.19 eV), and to another sort of outcome in 3. On bare oxides alone, it found a lower one in 4 of 7. A finer k-mesh changed 14 cases' energies by 0.003 eV on average (0.4% of their mean size), and by at most 0.01.", "Molecules and crystals passed our check of the changes between like cases, against measured or tabulated enthalpies, which include the vibrations that these energies lack. r²SCAN+rVV10's mean errors, with their shares of the enthalpies' mean size, were 0.17 eV (5%) for 19 sublimations of halides, 0.10 eV (9%) for 13 gaseous dimers and adducts, 0.31 eV (33%) for 9 gas reactions that each exchange two to four F for Cl (half of it from InF₃ alone) and 0.33 eV (35%) for 4 reactions that form gaseous acetylacetonates. In the first two groups its values mostly lie above the enthalpies. On r²SCAN+rVV10's structures the four shares were 4, 8, 50 and 52% in HSE06-D3(BJ); 11, 10, 39 and 46% in rev-vdW-DF2; 43, 42, 41 and 53% in RPBE; 4, 5, 35 and 24% in ωB97M-V.", "Energies are electronic ones, extrapolated to no smearing, with no zero-point, thermal or entropy terms and no spin–orbit coupling. They hold for this slab and coverage, and the slab's size wasn't varied for this case.", "No deeper bound state was searched for in this case."], "reacting_bonds": {"site_and_mechanism": "H goes to a terminal F of the same Al atom", "bonds_to_form": ["O196–Al18", "H193–F178"], "bonds_to_break": ["H193–O194"], "bonds_free_to_break_or_stay": ["F178–Al18"]}, "outcome": "No saddle was found on this path, and the barrier is unknown. A rough scan of the bonds' lengths rose 0.67 eV above both the path's start and the products apart.", "values": [{"quantity": "barrier", "definition": "No saddle was found, in r²SCAN+rVV10. The other methods didn't test that.", "eV": null}, {"quantity": "adsorption energy", "definition": "The energy of the path's start less that of the reactants apart. It's negative where the gas binds, before it reacts. Only places near the reacting sites were searched.", "eV": {"r²SCAN+rVV10": -2.17, "HSE06-D3(BJ)": -2.02, "rev-vdW-DF2": -1.89, "RPBE": -1.16, "ωB97M-V": -2.1, "r²SCAN+rVV10 in VASP": -2.21}, "agreement": "The slab's 4 methods with dispersion agree on the sign, and span 0.28 eV, or 13% of r²SCAN+rVV10's value. RPBE, without dispersion, has the same sign as r²SCAN+rVV10.", "zero_point_term_to_add_eV": {"r²SCAN+rVV10": 0.09}}, {"quantity": "reaction energy", "definition": "The energy of the products apart less that of the reactants apart. It's negative where the step releases energy. The surface after was relaxed from this path's end, and may not be in its lowest form.", "eV": {"r²SCAN+rVV10": -1.12, "HSE06-D3(BJ)": -1.06, "rev-vdW-DF2": -0.97, "RPBE": -0.48, "ωB97M-V": -1.13, "r²SCAN+rVV10 in VASP": -1.15}, "agreement": "The slab's 4 methods with dispersion agree on the sign, and span 0.16 eV, or 14% of r²SCAN+rVV10's value. RPBE, without dispersion, has the same sign as r²SCAN+rVV10.", "zero_point_term_to_add_eV": {"r²SCAN+rVV10": -0.03}}], "notes": ["DFT also converged a saddle of a proposed path, at +0.63 eV from the reactants apart, which isn't on the path that is given."], "states": {"about": "All of these are r²SCAN+rVV10's, unless a key names another method. An atom's number is its place in the cell, and a bonded neighbour is any atom within about 1.3 times the sum of the covalent radii, which at a saddle can be a mere contact. Energies count from the surface before the step, with any arriving gas far away. Stiff vibrations are the harmonic ones above 1300 cm⁻¹, of the atoms around the reacting bonds alone. A slab's gap and edges are those of the whole thin slab at its k-points, surface states and underside included, so they aren't the material's own. Where a molecule has no bound empty level, its LUMO is a state of its box. The dipole is the whole cell's, and is positive where its positive end is on top.", "in_order": [{"state": "the surface before the step", "is": "a minimum", "lengths_Å": {"F178–Al18": 1.66}, "bonded_neighbours_Å": {"Al18": "F178 1.66, F65 1.83, F117 1.84, F105 1.85, F104 1.86, F61 1.90", "F178": "Al18 1.66"}, "bader_charges_e": {"Al18": 2.66, "F178": -0.87}, "gap_eV": {"r²SCAN+rVV10": 6.76, "HSE06-D3(BJ)": 8.19}, "band_edges_from_the_vacuum_eV": {"r²SCAN+rVV10": {"highest_filled": -10.18, "lowest_empty": -3.42}, "HSE06-D3(BJ)": {"highest_filled": -11.36, "lowest_empty": -3.17}}, "dipole_e_Å": 0.0}, {"state": "the arriving gas", "is": "a molecule of CH₂O₂", "lengths_Å": {"H193–O194": 0.97}, "stiff_vibrations_per_cm": [1302, 1403, 1809, 3031, 3710], "bonded_neighbours_Å": {"H193": "O194 0.97", "O194": "H193 0.97, C195 1.34", "O196": "C195 1.20"}, "bader_charges_e": {"H193": 0.59, "O194": -1.15, "O196": -1.21}, "homo_lumo_gap_eV": {"r²SCAN+rVV10": 6.06, "HSE06-D3(BJ)": 7.47}}, {"state": "the path's start", "is": "a minimum", "energy_eV": -2.17, "lengths_Å": {"O196–Al18": 3.65, "H193–F178": 1.52, "H193–O194": 1.01, "F178–Al18": 1.71}, "stiff_vibrations_per_cm": [1306, 1434, 1463, 1712, 3007, 3156], "bonded_neighbours_Å": {"Al18": "F178 1.71, F104 1.80, F105 1.83, F117 1.83, F65 1.84, F61 1.87", "F178": "Al18 1.71", "H193": "O194 1.01", "O194": "H193 1.01, C195 1.28", "O196": "C195 1.23, Al16 1.83"}, "bader_charges_e": {"Al18": 2.66, "F178": -0.85, "H193": 0.68, "O194": -1.2, "O196": -1.37, "sum over the atoms from the gas": 0.01}, "gap_eV": {"r²SCAN+rVV10": 6.54, "HSE06-D3(BJ)": 7.89}, "dipole_e_Å": 0.67, "other_bonds_since_the_reactants": "Al16–O196 formed"}, {"state": "the path's end", "is": "no minimum, but the point to which the atoms were dragged", "energy_eV": -0.45, "lengths_Å": {"O196–Al18": 2.36, "H193–F178": 1.01, "H193–O194": 1.52, "F178–Al18": 1.89}, "other_bonds_since_the_reactants": "Al16–O196 formed"}, {"state": "the surface after the step", "is": "a minimum", "lengths_Å": {"O196–Al18": 3.29}, "stiff_vibrations_per_cm": [1404, 1435, 1624, 3093], "bonded_neighbours_Å": {"Al18": "F104 1.79, F65 1.82, F105 1.83, F117 1.84, F61 1.85, O194 1.83", "O194": "C195 1.27, Al18 1.83", "O196": "C195 1.25, Al16 1.86"}, "bader_charges_e": {"Al18": 2.65, "O194": -1.36, "O196": -1.33}, "gap_eV": {"r²SCAN+rVV10": 6.54, "HSE06-D3(BJ)": 8.0}, "band_edges_from_the_vacuum_eV": {"r²SCAN+rVV10": {"highest_filled": -9.55, "lowest_empty": -3.01}, "HSE06-D3(BJ)": {"highest_filled": -10.63, "lowest_empty": -2.62}}, "dipole_e_Å": 0.59, "other_bonds_since_the_reactants": "Al16–O196 and Al18–O194 formed"}, {"state": "the leaving gas", "is": "a molecule of HF", "lengths_Å": {"H193–F178": 0.92}, "stiff_vibrations_per_cm": [4092], "bonded_neighbours_Å": {"F178": "H193 0.92", "H193": "F178 0.92"}, "bader_charges_e": {"F178": -0.72, "H193": 0.72}, "homo_lumo_gap_eV": {"r²SCAN+rVV10": 9.74, "HSE06-D3(BJ)": 10.74}}]}, "structures": {"about": "Positions in Å of the reacting groups and the atoms that hold them, with the vacuum along +z. The minima and saddles are r²SCAN+rVV10's. The slab is periodic in its plane, so two bonded atoms may be printed a cell apart.", "the path's start": "Al16 10.98 3.84 14.74; Al18 10.84 0.37 14.87; F61 11.06 -0.05 13.06; F65 12.64 0.06 15.10; F104 11.21 2.07 14.38; F105 9.06 0.62 14.51; F117 10.52 -1.41 15.14; F178 10.62 0.72 16.53; H193 11.40 1.54 17.55; O194 11.89 2.19 18.14; C195 11.88 3.35 17.60; O196 11.35 3.59 16.52; H197 12.37 4.14 18.18", "the surface after the step": "Al16 10.99 3.79 14.71; Al18 10.87 0.41 14.81; F61 11.05 -0.10 13.04; F65 12.64 0.07 15.07; F104 11.22 2.05 14.17; F105 9.07 0.61 14.55; F117 10.54 -1.36 15.19; O194 10.74 1.04 16.52; C195 11.03 2.15 17.05; O196 11.27 3.23 16.46; H197 11.08 2.17 18.14"}, "run_times": ["search for a molecule's low forms with the learned potential OrbMol-v2, 2 runs (2 to 5 atoms): 11 to 16 s each on 8 vCPUs (AMD EPYC).", "search for the step's paths with the learned potential PET-MAD and D3(BJ), 2 runs (197 atoms): 13,556 to 13,897 s each on 16 vCPUs (AMD EPYC).", "r²SCAN+rVV10 relaxation in our DFT code, with the learned potential PET-MAD choosing the steps, 12 runs (192 to 197 atoms): 77 to 395 s each on 16 vCPUs (AMD EPYC, AMD EPYC 9755, Intel Xeon, Intel Xeon 6975P-C).", "r²SCAN+rVV10 single point in our DFT code, with a search for lower electronic states, 14 runs (192 to 197 atoms): 74 to 206 s each on 16 vCPUs (AMD EPYC, AMD EPYC 9755, Intel Xeon 6975P-C).", "r²SCAN+rVV10 relaxation of a molecule in our DFT code, with the learned potential PET-MAD choosing the steps, 4 runs (2 to 5 atoms): 15 to 20 s each on 8 vCPUs (AMD EPYC, AMD EPYC 9755).", "r²SCAN+rVV10 single point of a molecule in our DFT code, with a search for lower electronic states, 6 runs (2 to 5 atoms): 14 to 40 s each on 8 vCPUs (AMD EPYC, AMD EPYC 9755).", "r²SCAN+rVV10 search for saddles and their ends in our DFT code, with the learned potential PET-MAD choosing the steps, 2 runs (197 atoms): 2,855 to 25,338 s each on 16 vCPUs (Intel Xeon, Intel Xeon 6975P-C).", "search for the lowest product with the learned potential PET-MAD and D3(BJ) (197 atoms): 638 s on 16 vCPUs (Intel Xeon).", "rev-vdW-DF2 single point of a molecule in our DFT code, with a search for lower electronic states, 5 runs (2 to 5 atoms): 11 to 31 s each on 8 vCPUs (AMD EPYC, AMD EPYC 9755).", "RPBE single point of a molecule in our DFT code, with a search for lower electronic states, 5 runs (2 to 5 atoms): 7 to 21 s each on 8 vCPUs (AMD EPYC, AMD EPYC 9755).", "HSE06-D3(BJ) single point of a molecule in our DFT code, with a search for lower electronic states, 5 runs (2 to 5 atoms): 12 to 81 s each on 8 vCPUs (AMD EPYC, AMD EPYC 9755, Intel Xeon).", "ωB97M-V single point of a molecule in our DFT code, with a search for lower electronic states, 5 runs (2 to 5 atoms): 47 to 93 s each on 8 vCPUs (AMD EPYC, AMD EPYC 9755).", "rev-vdW-DF2 single point in our DFT code, with a search for lower electronic states, 6 runs (192 to 197 atoms): 48 to 156 s each on 16 vCPUs (AMD EPYC, Intel Xeon, Intel Xeon 6975P-C).", "RPBE single point in our DFT code, with a search for lower electronic states, 6 runs (192 to 197 atoms): 38 to 173 s each on 16 vCPUs (AMD EPYC, Intel Xeon).", "HSE06-D3(BJ) single point in our DFT code, with a search for lower electronic states, 3 runs (192 to 197 atoms): 20 to 21 s each on one H100.", "ωB97M-V single point in our DFT code, with a search for lower electronic states, 4 runs (192 to 195 atoms): 34 to 65 s each on one H200.", "ωB97M-V single point in our DFT code, with a search for lower electronic states, 2 runs (195 to 197 atoms): 53 to 56 s each on one H100.", "r²SCAN+rVV10 force constants by finite differences in our DFT code, 6 runs (192 to 197 atoms): 500 to 1,625 s each on 16 vCPUs (AMD EPYC, AMD EPYC 9755, Intel Xeon, Intel Xeon 6975P-C).", "r²SCAN+rVV10 force constants by finite differences in our DFT code, 3 runs (2 to 5 atoms): 39 to 152 s each on 8 vCPUs (AMD EPYC, AMD EPYC 9755).", "HSE06-D3(BJ) single point in our DFT code, with a search for lower electronic states, 3 runs (192 to 195 atoms): 15 to 25 s each on one H200.", "rev-vdW-DF2 single points on 2 structures in our DFT code, with a search for lower electronic states (197 atoms): 277 s on 16 vCPUs (AMD EPYC 9755).", "RPBE single points on 2 structures in our DFT code, with a search for lower electronic states (197 atoms): 167 s on 16 vCPUs (AMD EPYC 9755).", "HSE06-D3(BJ) single points on 2 structures in our DFT code, with a search for lower electronic states (197 atoms): 39 s on one H100.", "ωB97M-V single points on 2 structures in our DFT code, with a search for lower electronic states (197 atoms): 100 s on one H100.", "search for low forms with the learned potential PET-MAD and D3(BJ) (195 atoms): 2,598 s on 16 vCPUs (Intel Xeon).", "r²SCAN+rVV10 relaxation of a molecule in our DFT code, with the learned potential OrbMol-v2 choosing the steps, 2 runs (2 to 5 atoms): 12 to 16 s each on 16 vCPUs (AMD EPYC)."]}